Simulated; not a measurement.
{"formula": "Ba2TeSe5", "space_group": "Cm", "property": "Bader charges", "method": {"name": "r²SCAN+rVV10, with Bader's analysis of the density", "program": "our DFT code", "known_error": "In our tests on over 100 crystals, our DFT code's and VASP's mean charges of an element differed by 0.01 e in the median, and by about 0.3 e at most, in perchlorates, where our DFT code's match a calculation with all the electrons."}, "notes": ["Sites are numbered by element in the order of the structure's list, and are given only where an element's atoms differ by 0.05 e or more.", "A Bader charge is not an oxidation state: in a salt it's usually smaller, and in an alloy it also counts how the atoms share the space.", "Our own script averages the atoms' charges, and gives any maximum of the density on a bond between two like atoms of a non-metal or metalloid to those atoms.", "The values leave out spin–orbit coupling.", "The remaining notes are on the crystal's structure and ground state.", "Without spin–orbit coupling, a narrow gap in r²SCAN+rVV10 of a compound of Sb, Te, Hg or Tl can be too wide as well as too narrow."], "values": {"mean_charges_e": {"Ba": 1.48, "Te": 0.25, "Se": -0.64}, "charges_of_unlike_sites_e": {"Se1": -0.14, "Se2": -0.84, "Se3": -0.7}, "mean_basin_volumes_Å3": {"Ba": 27.6, "Te": 33.4, "Se": 31.6}}, "structure": {"cell": {"a": 11.495, "b": 7.514, "c": 7.654, "beta": 131.79}, "sites": [["Ba", "2a", 0, 0, 0], ["Ba", "2a", 0.5001, 0, 0.4848], ["Te", "2a", 0.1786, 0, 0.7179], ["Se", "2a", 0.6748, 0, 0.2388], ["Se", "4b", 0.2477, 0.257, 0.9993], ["Se", "4b", 0.2557, 0.2514, 0.5007]], "relaxed_in": "r²SCAN+rVV10", "starting_structure": "a calculated one from the Alexandria database"}, "ground_state": {"method": "r²SCAN+rVV10", "program": "our DFT code", "energy_above_hull_meV_per_atom": 30, "magnetic_order": "none"}, "run_times": {"this_property": ["Our DFT code, r²SCAN+rVV10 single point with Bader charges (8 atoms, 180 k-points): 54 s on 4 vCPUs (AMD EPYC)."]}}